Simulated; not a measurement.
{"formula": "Er3AlC", "space_group": "Pm-3m", "property": "Bader charges", "method": {"name": "r²SCAN, with Bader's analysis of the density", "program": "our DFT code", "known_error": "In our tests on ten compounds of lanthanides with 4f in the core, our DFT code's charge on the lanthanide was 0.03 to 0.08 e higher than VASP's, and no other element's differed by more."}, "notes": ["A Bader charge is not an oxidation state: in a salt it's usually smaller, and in an alloy it also counts how the atoms share the space.", "Our own script averages the atoms' charges, and gives any maximum of the density on a bond between two like atoms of a non-metal or metalloid to those atoms.", "Electrons between the atoms, as in an electride, count as an atom's unless the density has a maximum there.", "The remaining notes are on the crystal's structure and ground state.", "Er is calculated as trivalent, with its 4f electrons held in the core, so their moment and levels are left out. Its PAW file is pslibrary's, regenerated with an added f projector that was set by agreement with VASP."], "caution": "The crystal's structure or ground state is in some doubt; see the notes after the results.", "values": {"mean_charges_e": {"Er": 1.47, "Al": -2.14, "C": -2.27}, "mean_basin_volumes_Å3": {"Er": 17.8, "Al": 40.3, "C": 17.4}}, "structure": {"cell": {"a": 4.808}, "sites": [["Er", "3c", 0, 0.5, 0.5], ["Al", "1a", 0, 0, 0], ["C", "1b", 0.5, 0.5, 0.5]], "relaxed_in": "r²SCAN", "starting_structure": "a calculated one from the Materials Project"}, "ground_state": {"method": "r²SCAN", "program": "our DFT code", "energy_above_hull_meV_per_atom": 0, "magnetic_order_without_4f_moments": "none"}, "notes_on_the_results": {"notes": ["The remaining notes are on the crystal's structure and ground state.", "Learned potentials relaxed some other structures of this formula and put them higher, and DFT didn't calculate them, so one may still be lower."]}, "run_times": {"this_property": ["Our DFT code, r²SCAN single point with Bader charges (5 atoms, 864 k-points): 8 s on 4 vCPUs (AMD EPYC)."]}}